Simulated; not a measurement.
{"formula": "Sr2NdTaO6", "space_group": "P2_1/c", "property": "electric field gradients and quadrupole couplings", "method": {"name": "r²SCAN", "program": "our DFT code", "known_error": "In our tests on 74 crystals, 83 quadrupole couplings of various elements lay typically 10% from the measured ones, and within 25% four times in five, though small ones can be far off."}, "notes": ["The gradients are for atoms at rest. Vzz is the tensor's principal value of largest size. A coupling is the size of eQVzz/h, for the isotope's tabulated quadrupole moment Q (Stone, IAEA, INDC(NDS)-0833, 2021). A site's number counts its element's sites in the structure's order.", "Spin–orbit coupling is left out, which can move the gradients at and beside Ta. In our tests it moved some heavy elements' by next to nothing, and Bi's in Bi₂Se₃ by over half.", "Any hyperfine field from the 4f moments of Nd is left out.", "The remaining notes are on the crystal's structure and ground state.", "Nd is calculated as trivalent, with its 4f electrons held in the core, so their moment and levels are left out. Its PAW file is pslibrary's, regenerated with an added f projector that was set by agreement with VASP.", "The gap in r²SCAN is usually too narrow, but the 4f levels that are left out, above all Pr's and Tb's, can really lie inside a wide gap, and make the real one narrower still.", "The ground state's values with spin–orbit coupling are our DFT code's without it, plus the changes that VASP finds in r²SCAN, since our DFT code can't add it with our PAW files that hold 4f electrons in the core."], "caution": "Some of these results are doubtful; see the notes after them.", "values": {"sites": {"Sr": {"Vzz_1e21_V_per_m2": -5.2, "asymmetry": 0.18, "isotope": "87Sr", "quadrupole_coupling_size_MHz": 38.4, "highest_NQR_line_MHz": 6.38}, "Nd": {"Vzz_1e21_V_per_m2": null}, "Ta": {"Vzz_1e21_V_per_m2": 4.87, "asymmetry": 0.77, "isotope": "181Ta", "quadrupole_coupling_size_MHz": 373, "highest_NQR_line_MHz": 74.9}, "O1": {"Vzz_1e21_V_per_m2": -0.81, "asymmetry": 0.11, "Vzz_axis": "at 60° to its shortest bond (to Ta)", "isotope": "17O", "quadrupole_coupling_size_MHz": 0.502, "highest_NQR_line_MHz": 0.15}, "O2": {"Vzz_1e21_V_per_m2": 1.29, "asymmetry": 0.78, "Vzz_axis": "at 85° to its shortest bond (to Ta)", "isotope": "17O", "quadrupole_coupling_size_MHz": 0.798, "highest_NQR_line_MHz": 0.219}, "O3": {"Vzz_1e21_V_per_m2": -1.23, "asymmetry": 0.87, "Vzz_axis": "at 74° to its shortest bond (to Ta)", "isotope": "17O", "quadrupole_coupling_size_MHz": 0.763, "highest_NQR_line_MHz": 0.206}}}, "structure": {"cell": {"a": 5.871, "b": 6.015, "c": 10.203, "beta": 124.82}, "sites": [["Sr", "4e", 0.2604, 0.0443, 0.7487], ["Nd", "2a", 0, 0, 0], ["Ta", "2d", 0.5, 0, 0.5], ["O", "4e", 0.1772, 0.0352, 0.2722], ["O", "4e", 0.2735, 0.6863, 0.0469], ["O", "4e", 0.3732, 0.2729, 0.555]], "relaxed_in": "r²SCAN", "starting_structure": "a measured one from the Crystallography Open Database"}, "ground_state": {"method": "r²SCAN", "program": "our DFT code", "energy_above_hull_meV_per_atom": 0, "magnetic_order_without_4f_moments": "none"}, "notes_on_the_results": {"notes": ["In 10²¹ V/m², Vzz comes out as +4.38 (asymmetry 0.45) at Nd. That isn't given as a value, since the 4f electrons are frozen as a round shell, which leaves out their own gradient.", "By Löwdin's projections, O1's p orbital along the axis of Vzz holds 1.67 electrons, and the two across it 1.66 each on average; O2's p orbital along the axis of Vzz holds 1.66 electrons, and the two across it 1.67 each on average; O3's p orbital along the axis of Vzz holds 1.68 electrons, and the two across it 1.66 each on average. These counts move charge from anions to cations, so they compare only between sites with like neighbours, and to about 0.03 electron. In our tests an imbalance of under 0.2 electron followed the gradient poorly.", "Where the asymmetry is near 1, Vzz's sign and axis say little."]}, "run_times": {"this_property": ["Our DFT code, r²SCAN single point with electric field gradients (20 atoms, 140 k-points): 8 s on 16 vCPUs (AMD EPYC).", "Our DFT code, r²SCAN single point (20 atoms, 140 k-points): 15 s on 16 vCPUs (AMD EPYC).", "Together these used 6.1 vCPU-minutes."]}}